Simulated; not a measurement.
{"series": "Core levels after adsorption of ammonia and the primary amines, RNH2, on bare C54-TiSi₂(001)", "what_changes": "the group R", "about": "These values are gathered from the members' own records, and the series may have further members that aren't given here. A pair of members is compared in the methods that have both. The methods disagree on it if two put it in opposite orders, each by more than any stated margin, and it's otherwise too close to tell if one is within that margin. Signs are counted likewise. A percentage is null where the mean size is within the margin. Agreement between methods doesn't show that they're right.", "quantities": [{"quantity": "N 1s binding energy from the Fermi level, in eV", "methods_and_checks": ["Plane-wave PAW DFT in VASP 6.6.1, as the difference of total energies with and without a core hole, corrected on a surface for the hole's periodic images. Each functional takes the same structure, which r²SCAN+rVV10 in our DFT code relaxed, mostly from a learned potential's proposal. Each element's binding energies are tied to one measured line, so the functionals' agreement on their size shows little, and it's their changes between members that test them. The runs have a frozen core, and on our test molecules r²SCAN's 2p shifts of Al, Si, P and S were on average 6 to 7% larger than all-electron PySCF's, by up to 0.6 eV, and some metals' were off by as large a share or more. A small shift whose initial- and final-state parts nearly cancel can be off by a larger one. A member with unlike atoms of an element gives the sort that its note names. Unless the quantity names an element, that atom can be of another element from one member to the next, as the one that binds comes first. Outside metals each face has its own zero, its vacuum level, so a change of binding energy between faces includes that of their potentials, and spectra wouldn't show it as it stands. Members can differ in their site and coverage, and their own records have the known errors."], "members": [{"member": "NH3", "note": "1s of N in NH3, bonded to 3 H, and to Ti of the surface; its sort is unchecked against measurements", "r²SCAN": 400.78, "RPBE": 400.63, "PBEsol": 400.62}, {"member": "MeNH2", "note": "1s of N in MeNH2, bonded to 2 H and C, and to Ti of the surface; its sort is unchecked against measurements", "r²SCAN": 400.66, "RPBE": 400.57, "PBEsol": 400.58}, {"member": "aniline", "note": "1s of N in aniline, bonded to 2 H and C, and to Ti of the surface; its sort is unchecked against measurements", "r²SCAN": 400.97, "RPBE": 400.85, "PBEsol": 400.86}], "agreement": {"margin": 0.1, "all methods": {"on_each_member's_sign": {"agree": 3, "disagree": 0}, "on_each_pair's_order": {"agree": 2, "disagree": 0, "too_close_to_tell": 1}}, "RPBE against r²SCAN": {"on_each_member's_sign": {"agree": 3, "disagree": 0}, "on_each_pair's_order": {"agree": 2, "disagree": 0, "too_close_to_tell": 1}, "mean_difference": -0.12, "mean_absolute_difference_as_percent_of_the_mean_size": 0.0, "mean_absolute_difference_in_changes_between_members_as_percent_of_their_mean_size": 19.4}, "PBEsol against r²SCAN": {"on_each_member's_sign": {"agree": 3, "disagree": 0}, "on_each_pair's_order": {"agree": 2, "disagree": 0, "too_close_to_tell": 1}, "mean_difference": -0.117, "mean_absolute_difference_as_percent_of_the_mean_size": 0.0, "mean_absolute_difference_in_changes_between_members_as_percent_of_their_mean_size": 25.8}}}, {"quantity": "shift of the named atom's line from the free molecule's, in eV", "methods_and_checks": ["Plane-wave PAW DFT in VASP 6.6.1, as the difference of total energies with and without a core hole, corrected on a surface for the hole's periodic images. Each functional takes the same structure, which r²SCAN+rVV10 in our DFT code relaxed, mostly from a learned potential's proposal. Each element's binding energies are tied to one measured line, so the functionals' agreement on their size shows little, and it's their changes between members that test them. The runs have a frozen core, and on our test molecules r²SCAN's 2p shifts of Al, Si, P and S were on average 6 to 7% larger than all-electron PySCF's, by up to 0.6 eV, and some metals' were off by as large a share or more. A small shift whose initial- and final-state parts nearly cancel can be off by a larger one. A member with unlike atoms of an element gives the sort that its note names. Unless the quantity names an element, that atom can be of another element from one member to the next, as the one that binds comes first. Outside metals each face has its own zero, its vacuum level, so a change of binding energy between faces includes that of their potentials, and spectra wouldn't show it as it stands. Members can differ in their site and coverage, and their own records have the known errors."], "members": [{"member": "NH3", "note": "1s of N in NH3, bonded to 3 H, and to Ti of the surface; counted from free NH3's N bonded to 3 H; its sort is unchecked against measurements", "r²SCAN": -0.97, "RPBE": -1.23, "PBEsol": -1.06}, {"member": "MeNH2", "note": "1s of N in MeNH2, bonded to 2 H and C, and to Ti of the surface; counted from free MeNH2's N bonded to 2 H and C; its sort is unchecked against measurements", "r²SCAN": -0.67, "RPBE": -0.85, "PBEsol": -0.72}, {"member": "aniline", "note": "1s of N in aniline, bonded to 2 H and C, and to Ti of the surface; counted from free aniline's N bonded to 2 H and C; its sort is unchecked against measurements", "r²SCAN": -0.56, "RPBE": -0.69, "PBEsol": -0.61}], "agreement": {"margin": 0.1, "all methods": {"on_each_member's_sign": {"agree": 3, "disagree": 0}, "on_each_pair's_order": {"agree": 3, "disagree": 0}}, "RPBE against r²SCAN": {"on_each_member's_sign": {"agree": 3, "disagree": 0}, "on_each_pair's_order": {"agree": 3, "disagree": 0}, "mean_difference": -0.19, "mean_absolute_difference_as_percent_of_the_mean_size": 25.9, "mean_absolute_difference_in_changes_between_members_as_percent_of_their_mean_size": 31.7}, "PBEsol against r²SCAN": {"on_each_member's_sign": {"agree": 3, "disagree": 0}, "on_each_pair's_order": {"agree": 3, "disagree": 0}, "mean_difference": -0.0633, "mean_absolute_difference_as_percent_of_the_mean_size": 8.6, "mean_absolute_difference_in_changes_between_members_as_percent_of_their_mean_size": 9.8}}}, {"quantity": "shift from the substrate's own line, of a surface atom that the species has changed, in eV", "methods_and_checks": ["Plane-wave PAW DFT in VASP 6.6.1, as the difference of total energies with and without a core hole, corrected on a surface for the hole's periodic images. Each functional takes the same structure, which r²SCAN+rVV10 in our DFT code relaxed, mostly from a learned potential's proposal. Each element's binding energies are tied to one measured line, so the functionals' agreement on their size shows little, and it's their changes between members that test them. The runs have a frozen core, and on our test molecules r²SCAN's 2p shifts of Al, Si, P and S were on average 6 to 7% larger than all-electron PySCF's, by up to 0.6 eV, and some metals' were off by as large a share or more. A small shift whose initial- and final-state parts nearly cancel can be off by a larger one. A member with unlike atoms of an element gives the sort that its note names. Unless the quantity names an element, that atom can be of another element from one member to the next, as the one that binds comes first. Outside metals each face has its own zero, its vacuum level, so a change of binding energy between faces includes that of their potentials, and spectra wouldn't show it as it stands. Members can differ in their site and coverage, and their own records have the known errors."], "members": [{"member": "NH3", "note": "2p3/2 of surface Ti bonded to 8 Si, and to N of the species; its sort is unchecked against measurements", "r²SCAN": 0.66, "RPBE": 0.6, "PBEsol": 0.6}, {"member": "MeNH2", "note": "2p3/2 of surface Ti bonded to 8 Si, and to N of the species; its sort is unchecked against measurements", "r²SCAN": 0.67, "RPBE": 0.61, "PBEsol": 0.61}, {"member": "aniline", "note": "2p3/2 of surface Ti bonded to 7 Si, and to N of the species; its sort is unchecked against measurements", "r²SCAN": 0.57, "RPBE": 0.52, "PBEsol": 0.52}], "agreement": {"margin": 0.1, "all methods": {"on_each_member's_sign": {"agree": 3, "disagree": 0}, "on_each_pair's_order": {"agree": 0, "disagree": 0, "too_close_to_tell": 3}}, "RPBE against r²SCAN": {"on_each_member's_sign": {"agree": 3, "disagree": 0}, "on_each_pair's_order": {"agree": 0, "disagree": 0, "too_close_to_tell": 3}, "mean_difference": -0.0567, "mean_absolute_difference_as_percent_of_the_mean_size": 8.9, "mean_absolute_difference_in_changes_between_members_as_percent_of_their_mean_size": null}, "PBEsol against r²SCAN": {"on_each_member's_sign": {"agree": 3, "disagree": 0}, "on_each_pair's_order": {"agree": 0, "disagree": 0, "too_close_to_tell": 3}, "mean_difference": -0.0567, "mean_absolute_difference_as_percent_of_the_mean_size": 8.9, "mean_absolute_difference_in_changes_between_members_as_percent_of_their_mean_size": null}}}, {"quantity": "C 1s binding energy from the Fermi level, in eV", "methods_and_checks": ["Plane-wave PAW DFT in VASP 6.6.1, as the difference of total energies with and without a core hole, corrected on a surface for the hole's periodic images. Each functional takes the same structure, which r²SCAN+rVV10 in our DFT code relaxed, mostly from a learned potential's proposal. Each element's binding energies are tied to one measured line, so the functionals' agreement on their size shows little, and it's their changes between members that test them. The runs have a frozen core, and on our test molecules r²SCAN's 2p shifts of Al, Si, P and S were on average 6 to 7% larger than all-electron PySCF's, by up to 0.6 eV, and some metals' were off by as large a share or more. A small shift whose initial- and final-state parts nearly cancel can be off by a larger one. A member with unlike atoms of an element gives the sort that its note names. Unless the quantity names an element, that atom can be of another element from one member to the next, as the one that binds comes first. Outside metals each face has its own zero, its vacuum level, so a change of binding energy between faces includes that of their potentials, and spectra wouldn't show it as it stands. Members can differ in their site and coverage, and their own records have the known errors."], "members": [{"member": "MeNH2", "note": "1s of C in MeNH2, bonded to 3 H and N; its sort is unchecked against measurements", "r²SCAN": 286.71, "RPBE": 286.59, "PBEsol": 286.54}, {"member": "aniline", "note": "1s of C in aniline, bonded to 2 C and N; its sort is unchecked against measurements", "r²SCAN": 285.99, "RPBE": 285.85, "PBEsol": 285.96}], "agreement": {"margin": 0.1, "all methods": {"on_each_member's_sign": {"agree": 2, "disagree": 0}, "on_each_pair's_order": {"agree": 1, "disagree": 0}}, "RPBE against r²SCAN": {"on_each_member's_sign": {"agree": 2, "disagree": 0}, "on_each_pair's_order": {"agree": 1, "disagree": 0}, "mean_difference": -0.13, "mean_absolute_difference_as_percent_of_the_mean_size": 0.0, "mean_absolute_difference_in_changes_between_members_as_percent_of_their_mean_size": 2.8}, "PBEsol against r²SCAN": {"on_each_member's_sign": {"agree": 2, "disagree": 0}, "on_each_pair's_order": {"agree": 1, "disagree": 0}, "mean_difference": -0.1, "mean_absolute_difference_as_percent_of_the_mean_size": 0.0, "mean_absolute_difference_in_changes_between_members_as_percent_of_their_mean_size": 19.4}}}]}